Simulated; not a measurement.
{"formula": "PbMnO3", "space_group": "P2/c", "property": "magnetic ground state among collinear orders", "method": {"name": "r²SCAN+U+rVV10 (U = 1.7 eV on Mn)", "program": "dft", "known_error": "On oxides and halides with a U in our tests, it told rightly whether a magnet has a net moment or is an antiferromagnet in 158 of 184, missed measured ordered moments by 0.3 μB on average, and gave an order to 10 of 11 that really have none. Its competing phases and elements may have used any of our builds. Put on one zero, their energies agreed within 0.13 meV per atom in nine of ten, but about one magnetic run in fifty ended in another state."}, "notes": ["The moments are spins alone, and a site's is that within a sphere whose radius is about 0.4 of its atom's shortest bond.", "A label such as Mn1 counts that element's sites, in the structure's order.", "The values with spin–orbit coupling rest on a further run, with no atom moved and the spins started along c. All the others leave it out.", "The polarisation is averaged over about 0.1 eV.", "Moments that are too large can reverse the polarisation's sign, as they do in iron."], "caution": "Some of these results are doubtful; see the notes after them.", "values": {"magnetic_order": "ferromagnetic", "kind_of_order_is_decided_in_this_method": true, "net_moment_μB_per_formula_unit": 3.0, "magnetisation_T": 0.48, "site_moments_μB": {"Mn1": 2.86, "Mn2": 2.99, "O1": -0.13, "O2": -0.13, "O3": -0.09, "O4": -0.09}, "spin_polarisation_at_fermi_level_percent": 89, "with_spin_orbit": {"sizes_of_spin_moments_μB": {"Mn": {"from": 2.86, "to": 2.98}}, "net_spin_moment_μB_per_formula_unit": 3.01}, "without_it_on_the_same_k_points": {"sizes_of_spin_moments_μB": {"Mn": {"from": 2.86, "to": 2.99}}, "net_spin_moment_μB_per_formula_unit": 3.01}, "list_of_orders": [{"order": "parallel spins", "energy_meV_per_magnetic_atom": 0}, {"order": "spins opposed in none of the Mn1–Mn2 pairs at 2.85 Å, none of the Mn2–Mn2 pairs at 2.99 Å and all of the Mn1–Mn2 pairs at 9.95 Å", "energy_meV_per_magnetic_atom": 5.7}, {"order": "spins opposed in half of the Mn1–Mn2 pairs at 2.85 Å, none of the Mn2–Mn2 pairs at 2.99 Å and none of the Mn1–Mn2 pairs at 9.95 Å", "energy_meV_per_magnetic_atom": 19.5}, {"order": "spins opposed in all of the Mn1–Mn2 pairs at 2.85 Å, none of the Mn2–Mn2 pairs at 2.99 Å and all of the Mn1–Mn2 pairs at 9.95 Å", "energy_meV_per_magnetic_atom": 28}]}, "structure": {"cell": {"a": 9.96, "b": 5.699, "c": 5.247, "beta": 80.08}, "sites": [["Pb", "4g", 0.3742, 0.25, 0.541], ["Mn", "2e", 0, 0.1255, 0.25], ["Mn", "2e", 0, 0.6252, 0.25], ["O", "2f", 0.5, 0.0024, 0.25], ["O", "2f", 0.5, 0.5023, 0.25], ["O", "4g", 0.0965, 0.1231, 0.8882], ["O", "4g", 0.0972, 0.3756, 0.3795]], "relaxed_in": "r²SCAN+U+rVV10 (U = 1.7 eV on Mn)", "starting_structure": "a calculated one from the Materials Project"}, "ground_state": {"method": "r²SCAN+U+rVV10", "program": "dft", "energy_above_hull_meV_per_atom": 127}, "notes_on_the_results": {"notes": ["By their coarse meshes of k-points, the list's energies can be several meV off.", "The crystal lies 127 meV per atom above another structure of this formula, one from Alexandria in space group R-3.", "This is the lowest state found from 27 collinear starts. The list's distances and energies, per Mn, are from rougher runs with fewer k-points, on the structure relaxed from parallel spins. With the two compared states relaxed and with the full k-points, the best other state lies 6.3 meV per Mn higher. The list leaves out further states, from +20 up.", "The electrons with a U may settle in several states, and this is the lowest that a search found in this cell.", "The minority spin has a gap of 1.18 eV, with the Fermi level within 0.05 eV of its lower edge.", "The crystal comes out as a metal with its U, which suits insulators: a U favours moments, and an order of charges or orbitals that would open a gap can be missed."]}}